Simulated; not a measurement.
{"formula": "Sb2AsSe2", "space_group": "C2/m", "property": "spin–orbit splittings at the band edges", "method": {"name": "r²SCAN with spin–orbit coupling", "program": "dft", "known_error": "In our tests on 11 semiconductors with no atom heavier than tellurium, r²SCAN's split-off energies were typically 5% under the measured ones (in Carrier and Wei, arXiv:cond-mat/0403409), while its gaps are usually too narrow, and its spin splittings have had only one test against measurement (Sakano et al., arXiv:1205.3005)."}, "notes": ["The bands, and so the gap, were made self-consistent with spin–orbit coupling, with no atom moved.", "The crystal has an inversion, which with time reversal keeps every level twofold, so no band's spins are split.", "Coordinates of k are in the reciprocal axes of the conventional cell.", "The remaining notes are on the crystal's structure and ground state.", "The ground state's two gaps alone don't show whether spin–orbit coupling has inverted the bands."], "caution": "The crystal's structure or ground state is in some doubt; see the notes after the results.", "values": {"r²SCAN_gap_without_the_coupling_eV": 0.12, "r²SCAN_gap_with_the_coupling_eV": 0.12, "valence_top_at": "near k = (0.94, 0, −0.94)", "conduction_bottom_at": "zone-boundary point k = (1, 0, −0.5)", "valence_spin_splitting_meV": 0, "valence_spin_splitting_coefficient_α_eV_Å": 0, "conduction_spin_splitting_meV": 0, "conduction_spin_splitting_coefficient_α_eV_Å": 0}, "structure": {"cell": {"a": 11.144, "b": 4.035, "c": 12.978, "beta": 114.29}, "sites": [["Sb", "4i", 0.0875, 0, 0.3982], ["Sb", "4i", 0.288, 0, 0.837], ["As", "4i", 0.1145, 0, 0.0117], ["Se", "4i", 0.328, 0, 0.4207], ["Se", "4i", 0.4805, 0, 0.77]], "relaxed_in": "r²SCAN+rVV10", "starting_structure": "a calculated one, made by putting other elements into a structure from the Materials Project or the Crystallography Open Database and relaxing it with the learned potential PET-OMat"}, "ground_state": {"method": "r²SCAN+rVV10", "program": "dft", "energy_above_hull_meV_per_atom": 0, "magnetic_order": "none"}, "notes_on_the_results": {"notes": ["Without the coupling, neither edge is a threefold level that lies clear of the other bands, so no split-off energy is given.", "The remaining notes are on the crystal's structure and ground state.", "In r²SCAN+rVV10, a gap as narrow as this crystal's is often half the real one, or less."]}, "run_times": {"this_property": ["r²SCAN single point, 2 runs (10 atoms): 8 s (36 k-points) and 34 s (180 k-points) on 4 vCPUs (Intel Xeon).", "r²SCAN single point with band energies, 4 runs (10 atoms, 108 k-points): from 13 s (bands at 29 k-points) to 46 s (bands at 10 k-points) on 4 vCPUs, summing to 1.8 min.", "r²SCAN+SOC single point with band energies (10 atoms, 80 k-points, with a search for the band edges over many further k-points): 38 s on 16 vCPUs (AMD EPYC).", "Together these used 20 vCPU-minutes."]}}